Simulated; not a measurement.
{"series": "Oxygen vacancies in whole cells of amorphous In–Ga oxides", "what_changes": "Ga's share of the cations, and the rate of cooling where the members' names differ in it", "about": "These values are gathered from the members' own records, and the series may have further members that aren't given here. A pair of members is compared in the methods that have both. The methods disagree on it if two put it in opposite orders, each by more than any stated margin, and it's otherwise too close to tell if one is within that margin. Signs are counted likewise. A percentage is null where the mean size is within the margin. Agreement between methods doesn't show that they're right.", "quantities": [{"quantity": "the mean over cells of the level (+2/0) between a cell's lowest forms, from the conduction edge, in eV", "methods_and_checks": ["Plane-wave PAW DFT, in periodic amorphous cells of about 72 metal atoms that a learned potential quenched and r²SCAN relaxed. r²SCAN found the structures, and the hybrids are single points there. DD-PBE0 has 1/ε∞ of exact exchange, and HISS is a double range-separated hybrid. \"HSE06, relaxed\" is no single point, but has each structure converged again in HSE06. The hybrids ran only at each cell's weightiest sites and saddles, of which there are mostly 10 to 25. The ionised vacancy's lowest site is the lowest of a search with a short anneal, net of any lasting gain that was found in the glass, and without changes that span the cell, which can lie lower. A neutral form counts only if it keeps its electrons, though one that gives them to the conduction band may lie lower. The methods share their cells, so they can agree on a difference that is only the cells' scatter, and the margin is only about one standard error of a difference. A formation energy has the Fermi level at the same method's conduction edge, with the atoms at rest, counts O from ½O₂ and H from ½H₂, and has Kumagai and Oba's correction for a charge's images, as the mean over the cell's converged structures at that charge. The level is the Fermi level at which the lowest forms that were found at the two charges tie, wherever they lie in the cell. It's counted from that edge, so one in the gap is negative. We found no measured thermodynamic level or formation energy of this defect in an amorphous film, so those and their trends with composition are unchecked. In crystalline ZnO, each method makes the vacancy deep, with no stable +1 charge, as is observed. Its filled level's depth there was 32% (1.0 eV) less than its absorption peak's energy in HSE06, which misses our bar of 0.8 eV, and 9 to 11% less in DD-PBE0 and HISS. With no bar set, 53 neutral vacancies' filled levels in amorphous InGaZnO₄ were compared with the mean optical depths of states in two sorts of transistor, which were put down to vacancies only by comparison with DFT. On average HSE06's were 17 and 31% too shallow, DD-PBE0's 36 and 13% too deep, and HISS's within 15%. HSE06's gap of amorphous InGaZnO₄ is 21% under measured ones, and DD-PBE0's and HISS's are 8 to 9% over."], "members": [{"member": "In:Ga:Zn = 1:0:0, cooled at 30 K/ps", "note": "7 cells have it, and the standard error is about 0.05. In 3 of those cells it rests on a trap that is shallow in r²SCAN, and half or more of such forms ionised in a larger cell.", "r²SCAN": 0.73, "HSE06": 0.65, "DD-PBE0": 0.37, "HISS": 0.43, "HSE06, relaxed": 0.61}, {"member": "In:Ga:Zn = 3:1:0, cooled at 10 K/ps", "note": "8 cells have it, and the standard error is about 0.04. In 1 of those cells it rests on a trap that is shallow in r²SCAN, and half or more of such forms ionised in a larger cell.", "r²SCAN": 0.67, "HSE06": 0.51, "DD-PBE0": 0.19, "HISS": 0.24, "HSE06, relaxed": 0.47}, {"member": "In:Ga:Zn = 2:1:0, cooled at 10 K/ps", "note": "8 cells have it, and the standard error is about 0.03. In 2 of those cells it rests on a trap that is shallow in r²SCAN, and half or more of such forms ionised in a larger cell.", "r²SCAN": 0.65, "HSE06": 0.51, "DD-PBE0": 0.19, "HISS": 0.3, "HSE06, relaxed": 0.47}, {"member": "In:Ga:Zn = 1:1:0, cooled at 10 K/ps", "note": "8 cells have it, and the standard error is about 0.04.", "r²SCAN": 0.45, "HSE06": 0.25, "DD-PBE0": -0.13, "HISS": 0.0, "HSE06, relaxed": 0.21}, {"member": "In:Ga:Zn = 1:2:0, cooled at 10 K/ps", "note": "8 cells have it, and the standard error is about 0.04.", "r²SCAN": 0.33, "HSE06": 0.15, "DD-PBE0": -0.27, "HISS": -0.1, "HSE06, relaxed": 0.12}, {"member": "In:Ga:Zn = 1:5:0, cooled at 10 K/ps", "note": "8 cells have it, and the standard error is about 0.05.", "r²SCAN": 0.15, "HSE06": -0.07, "DD-PBE0": -0.53, "HISS": -0.33, "HSE06, relaxed": -0.1}, {"member": "In:Ga:Zn = 0:1:0, cooled at 10 K/ps", "note": "8 cells have it, and the standard error is about 0.06.", "r²SCAN": -0.09, "HSE06": -0.32, "DD-PBE0": -0.82, "HISS": -0.6, "HSE06, relaxed": -0.34}], "agreement": {"margin": 0.09, "all methods": {"on_each_member's_sign": {"agree": 3, "disagree": 3, "too_close_to_tell": 1}, "on_each_pair's_order": {"agree": 17, "disagree": 0, "too_close_to_tell": 4}}, "HSE06 against r²SCAN": {"on_each_member's_sign": {"agree": 5, "disagree": 0, "too_close_to_tell": 2}, "on_each_pair's_order": {"agree": 18, "disagree": 0, "too_close_to_tell": 3}, "mean_difference": -0.173, "mean_absolute_difference_as_percent_of_the_mean_size": 39.4, "mean_absolute_difference_in_changes_between_members_as_percent_of_their_mean_size": 17.0}, "DD-PBE0 against r²SCAN": {"on_each_member's_sign": {"agree": 3, "disagree": 3, "too_close_to_tell": 1}, "on_each_pair's_order": {"agree": 18, "disagree": 0, "too_close_to_tell": 3}, "mean_difference": -0.556, "mean_absolute_difference_as_percent_of_the_mean_size": 126.7, "mean_absolute_difference_in_changes_between_members_as_percent_of_their_mean_size": 43.7}, "HISS against r²SCAN": {"on_each_member's_sign": {"agree": 3, "disagree": 2, "too_close_to_tell": 2}, "on_each_pair's_order": {"agree": 18, "disagree": 0, "too_close_to_tell": 3}, "mean_difference": -0.421, "mean_absolute_difference_as_percent_of_the_mean_size": 96.1, "mean_absolute_difference_in_changes_between_members_as_percent_of_their_mean_size": 23.8}, "HSE06, relaxed against r²SCAN": {"on_each_member's_sign": {"agree": 5, "disagree": 1, "too_close_to_tell": 1}, "on_each_pair's_order": {"agree": 17, "disagree": 0, "too_close_to_tell": 4}, "mean_difference": -0.207, "mean_absolute_difference_as_percent_of_the_mean_size": 47.2, "mean_absolute_difference_in_changes_between_members_as_percent_of_their_mean_size": 14.9}}}, {"quantity": "the mean over cells of a cell's lowest formation energy at charge +2, with the Fermi level at the conduction edge, in eV", "methods_and_checks": ["Plane-wave PAW DFT, in periodic amorphous cells of about 72 metal atoms that a learned potential quenched and r²SCAN relaxed. r²SCAN found the structures, and the hybrids are single points there. DD-PBE0 has 1/ε∞ of exact exchange, and HISS is a double range-separated hybrid. \"HSE06, relaxed\" is no single point, but has each structure converged again in HSE06. The hybrids ran only at each cell's weightiest sites and saddles, of which there are mostly 10 to 25. The ionised vacancy's lowest site is the lowest of a search with a short anneal, net of any lasting gain that was found in the glass, and without changes that span the cell, which can lie lower. A neutral form counts only if it keeps its electrons, though one that gives them to the conduction band may lie lower. The methods share their cells, so they can agree on a difference that is only the cells' scatter, and the margin is only about one standard error of a difference. A formation energy has the Fermi level at the same method's conduction edge, with the atoms at rest, counts O from ½O₂ and H from ½H₂, and has Kumagai and Oba's correction for a charge's images, as the mean over the cell's converged structures at that charge. The level is the Fermi level at which the lowest forms that were found at the two charges tie, wherever they lie in the cell. It's counted from that edge, so one in the gap is negative. We found no measured thermodynamic level or formation energy of this defect in an amorphous film, so those and their trends with composition are unchecked. In crystalline ZnO, each method makes the vacancy deep, with no stable +1 charge, as is observed. Its filled level's depth there was 32% (1.0 eV) less than its absorption peak's energy in HSE06, which misses our bar of 0.8 eV, and 9 to 11% less in DD-PBE0 and HISS. With no bar set, 53 neutral vacancies' filled levels in amorphous InGaZnO₄ were compared with the mean optical depths of states in two sorts of transistor, which were put down to vacancies only by comparison with DFT. On average HSE06's were 17 and 31% too shallow, DD-PBE0's 36 and 13% too deep, and HISS's within 15%. HSE06's gap of amorphous InGaZnO₄ is 21% under measured ones, and DD-PBE0's and HISS's are 8 to 9% over."], "members": [{"member": "In:Ga:Zn = 1:0:0, cooled at 30 K/ps", "note": "7 cells have it, and the standard error is about 0.08.", "r²SCAN": 0.96, "HSE06": 0.96, "DD-PBE0": 1.52, "HISS": 1.86, "HSE06, relaxed": 1.03}, {"member": "In:Ga:Zn = 3:1:0, cooled at 10 K/ps", "note": "8 cells have it, and the standard error is about 0.08.", "r²SCAN": 1.22, "HSE06": 1.28, "DD-PBE0": 1.93, "HISS": 2.15, "HSE06, relaxed": 1.34}, {"member": "In:Ga:Zn = 2:1:0, cooled at 10 K/ps", "note": "8 cells have it, and the standard error is about 0.08.", "r²SCAN": 1.32, "HSE06": 1.32, "DD-PBE0": 2.0, "HISS": 2.09, "HSE06, relaxed": 1.4}, {"member": "In:Ga:Zn = 1:1:0, cooled at 10 K/ps", "note": "8 cells have it, and the standard error is about 0.08.", "r²SCAN": 1.75, "HSE06": 1.91, "DD-PBE0": 2.72, "HISS": 2.75, "HSE06, relaxed": 1.99}, {"member": "In:Ga:Zn = 1:2:0, cooled at 10 K/ps", "note": "8 cells have it, and the standard error is about 0.09.", "r²SCAN": 2.17, "HSE06": 2.29, "DD-PBE0": 3.17, "HISS": 3.1, "HSE06, relaxed": 2.34}, {"member": "In:Ga:Zn = 1:5:0, cooled at 10 K/ps", "note": "8 cells have it, and the standard error is about 0.06.", "r²SCAN": 2.6, "HSE06": 2.84, "DD-PBE0": 3.85, "HISS": 3.74, "HSE06, relaxed": 2.9}, {"member": "In:Ga:Zn = 0:1:0, cooled at 10 K/ps", "note": "8 cells have it, and the standard error is about 0.13.", "r²SCAN": 3.19, "HSE06": 3.48, "DD-PBE0": 4.58, "HISS": 4.39, "HSE06, relaxed": 3.53}], "agreement": {"margin": 0.19, "all methods": {"on_each_member's_sign": {"agree": 7, "disagree": 0}, "on_each_pair's_order": {"agree": 20, "disagree": 0, "too_close_to_tell": 1}}, "HSE06 against r²SCAN": {"on_each_member's_sign": {"agree": 7, "disagree": 0}, "on_each_pair's_order": {"agree": 20, "disagree": 0, "too_close_to_tell": 1}, "mean_difference": 0.124, "mean_absolute_difference_as_percent_of_the_mean_size": 6.6}, "DD-PBE0 against r²SCAN": {"on_each_member's_sign": {"agree": 7, "disagree": 0}, "on_each_pair's_order": {"agree": 20, "disagree": 0, "too_close_to_tell": 1}, "mean_difference": 0.937, "mean_absolute_difference_as_percent_of_the_mean_size": 49.7, "mean_absolute_difference_in_changes_between_members_as_percent_of_their_mean_size": 38.1}, "HISS against r²SCAN": {"on_each_member's_sign": {"agree": 7, "disagree": 0}, "on_each_pair's_order": {"agree": 20, "disagree": 0, "too_close_to_tell": 1}, "mean_difference": 0.981, "mean_absolute_difference_as_percent_of_the_mean_size": 52.0, "mean_absolute_difference_in_changes_between_members_as_percent_of_their_mean_size": 17.9}, "HSE06, relaxed against r²SCAN": {"on_each_member's_sign": {"agree": 7, "disagree": 0}, "on_each_pair's_order": {"agree": 20, "disagree": 0, "too_close_to_tell": 1}, "mean_difference": 0.189, "mean_absolute_difference_as_percent_of_the_mean_size": 10.0, "mean_absolute_difference_in_changes_between_members_as_percent_of_their_mean_size": 13.3}}}, {"quantity": "the mean over cells of a cell's lowest formation energy at charge 0, with the Fermi level at the conduction edge, in eV", "methods_and_checks": ["Plane-wave PAW DFT, in periodic amorphous cells of about 72 metal atoms that a learned potential quenched and r²SCAN relaxed. r²SCAN found the structures, and the hybrids are single points there. DD-PBE0 has 1/ε∞ of exact exchange, and HISS is a double range-separated hybrid. \"HSE06, relaxed\" is no single point, but has each structure converged again in HSE06. The hybrids ran only at each cell's weightiest sites and saddles, of which there are mostly 10 to 25. The ionised vacancy's lowest site is the lowest of a search with a short anneal, net of any lasting gain that was found in the glass, and without changes that span the cell, which can lie lower. A neutral form counts only if it keeps its electrons, though one that gives them to the conduction band may lie lower. The methods share their cells, so they can agree on a difference that is only the cells' scatter, and the margin is only about one standard error of a difference. A formation energy has the Fermi level at the same method's conduction edge, with the atoms at rest, counts O from ½O₂ and H from ½H₂, and has Kumagai and Oba's correction for a charge's images, as the mean over the cell's converged structures at that charge. The level is the Fermi level at which the lowest forms that were found at the two charges tie, wherever they lie in the cell. It's counted from that edge, so one in the gap is negative. We found no measured thermodynamic level or formation energy of this defect in an amorphous film, so those and their trends with composition are unchecked. In crystalline ZnO, each method makes the vacancy deep, with no stable +1 charge, as is observed. Its filled level's depth there was 32% (1.0 eV) less than its absorption peak's energy in HSE06, which misses our bar of 0.8 eV, and 9 to 11% less in DD-PBE0 and HISS. With no bar set, 53 neutral vacancies' filled levels in amorphous InGaZnO₄ were compared with the mean optical depths of states in two sorts of transistor, which were put down to vacancies only by comparison with DFT. On average HSE06's were 17 and 31% too shallow, DD-PBE0's 36 and 13% too deep, and HISS's within 15%. HSE06's gap of amorphous InGaZnO₄ is 21% under measured ones, and DD-PBE0's and HISS's are 8 to 9% over."], "members": [{"member": "In:Ga:Zn = 1:0:0, cooled at 30 K/ps", "note": "7 cells have it, and the standard error is about 0.07.", "r²SCAN": 2.41, "HSE06": 2.26, "DD-PBE0": 2.26, "HISS": 2.72, "HSE06, relaxed": 2.24}, {"member": "In:Ga:Zn = 3:1:0, cooled at 10 K/ps", "note": "8 cells have it, and the standard error is about 0.05.", "r²SCAN": 2.56, "HSE06": 2.29, "DD-PBE0": 2.31, "HISS": 2.64, "HSE06, relaxed": 2.29}, {"member": "In:Ga:Zn = 2:1:0, cooled at 10 K/ps", "note": "8 cells have it, and the standard error is about 0.10.", "r²SCAN": 2.62, "HSE06": 2.34, "DD-PBE0": 2.37, "HISS": 2.7, "HSE06, relaxed": 2.34}, {"member": "In:Ga:Zn = 1:1:0, cooled at 10 K/ps", "note": "8 cells have it, and the standard error is about 0.08.", "r²SCAN": 2.66, "HSE06": 2.42, "DD-PBE0": 2.46, "HISS": 2.75, "HSE06, relaxed": 2.41}, {"member": "In:Ga:Zn = 1:2:0, cooled at 10 K/ps", "note": "8 cells have it, and the standard error is about 0.06.", "r²SCAN": 2.84, "HSE06": 2.58, "DD-PBE0": 2.63, "HISS": 2.9, "HSE06, relaxed": 2.58}, {"member": "In:Ga:Zn = 1:5:0, cooled at 10 K/ps", "note": "8 cells have it, and the standard error is about 0.08.", "r²SCAN": 2.91, "HSE06": 2.7, "DD-PBE0": 2.79, "HISS": 3.08, "HSE06, relaxed": 2.7}, {"member": "In:Ga:Zn = 0:1:0, cooled at 10 K/ps", "note": "8 cells have it, and the standard error is about 0.06.", "r²SCAN": 3.01, "HSE06": 2.84, "DD-PBE0": 2.94, "HISS": 3.18, "HSE06, relaxed": 2.85}], "agreement": {"margin": 0.14, "all methods": {"on_each_member's_sign": {"agree": 7, "disagree": 0}, "on_each_pair's_order": {"agree": 13, "disagree": 0, "too_close_to_tell": 8}}, "HSE06 against r²SCAN": {"on_each_member's_sign": {"agree": 7, "disagree": 0}, "on_each_pair's_order": {"agree": 14, "disagree": 0, "too_close_to_tell": 7}, "mean_difference": -0.226, "mean_absolute_difference_as_percent_of_the_mean_size": 8.3, "mean_absolute_difference_in_changes_between_members_as_percent_of_their_mean_size": 23.5}, "DD-PBE0 against r²SCAN": {"on_each_member's_sign": {"agree": 7, "disagree": 0}, "on_each_pair's_order": {"agree": 14, "disagree": 0, "too_close_to_tell": 7}, "mean_difference": -0.179, "mean_absolute_difference_as_percent_of_the_mean_size": 6.6, "mean_absolute_difference_in_changes_between_members_as_percent_of_their_mean_size": 31.6}, "HISS against r²SCAN": {"on_each_member's_sign": {"agree": 7, "disagree": 0}, "on_each_pair's_order": {"agree": 13, "disagree": 0, "too_close_to_tell": 8}, "mean_difference": 0.137, "mean_absolute_difference_as_percent_of_the_mean_size": 5.0, "mean_absolute_difference_in_changes_between_members_as_percent_of_their_mean_size": 37.5}, "HSE06, relaxed against r²SCAN": {"on_each_member's_sign": {"agree": 7, "disagree": 0}, "on_each_pair's_order": {"agree": 14, "disagree": 0, "too_close_to_tell": 7}, "mean_difference": -0.229, "mean_absolute_difference_as_percent_of_the_mean_size": 8.4, "mean_absolute_difference_in_changes_between_members_as_percent_of_their_mean_size": 22.4}}}, {"quantity": "the mean over cells of the long-range barrier at charge +2, in eV", "methods_and_checks": ["Plane-wave PAW DFT, in periodic amorphous cells of about 72 metal atoms that a learned potential quenched and r²SCAN relaxed. r²SCAN found the structures, and the hybrids are single points there. DD-PBE0 has 1/ε∞ of exact exchange, and HISS is a double range-separated hybrid. \"HSE06, relaxed\" is no single point, but has each structure converged again in HSE06. The hybrids ran only at each cell's weightiest sites and saddles, of which there are mostly 10 to 25. The ionised vacancy's lowest site is the lowest of a search with a short anneal, net of any lasting gain that was found in the glass, and without changes that span the cell, which can lie lower. A neutral form counts only if it keeps its electrons, though one that gives them to the conduction band may lie lower. The methods share their cells, so they can agree on a difference that is only the cells' scatter, and the margin is only about one standard error of a difference. D is the diffusivity of one defect of charge +2 on a cell's network of hops, and the barrier is that of the lowest way across it. D is the vacancy's, as the net flow of O that it carries, and not a tracer's. D at the edge is for the Fermi level at the conduction edge, if the ionised vacancy freely becomes the cell's lowest neutral one, which is assumed not to move. That one's hops would raise it, and a lower neutral form would lower it. It leaves out the charge +1, and the change in vibrations between those two. We found no measured barrier or rate that is known to be this defect's, so these values are unchecked. Models of films' anneals and transistors' drift that were built on like calculations have missed their tests against measurements."], "members": [{"member": "In:Ga:Zn = 1:0:0, cooled at 30 K/ps", "note": "7 cells have it, and the standard error is about 0.08. ", "r²SCAN": 1.16, "HSE06": 1.22, "DD-PBE0": 1.22, "HISS": 1.41, "HSE06, relaxed": 1.2}, {"member": "In:Ga:Zn = 3:1:0, cooled at 10 K/ps", "note": "8 cells have it, and the standard error is about 0.07.", "r²SCAN": 1.41, "HSE06": 1.43, "DD-PBE0": 1.44, "HISS": 1.59, "HSE06, relaxed": 1.44}, {"member": "In:Ga:Zn = 2:1:0, cooled at 10 K/ps", "note": "8 cells have it, and the standard error is about 0.07.", "r²SCAN": 1.26, "HSE06": 1.33, "DD-PBE0": 1.35, "HISS": 1.53, "HSE06, relaxed": 1.32}, {"member": "In:Ga:Zn = 1:1:0, cooled at 10 K/ps", "note": "8 cells have it, and the standard error is about 0.10.", "r²SCAN": 1.4, "HSE06": 1.45, "DD-PBE0": 1.48, "HISS": 1.71, "HSE06, relaxed": 1.44}, {"member": "In:Ga:Zn = 1:2:0, cooled at 10 K/ps", "note": "8 cells have it, and the standard error is about 0.12.", "r²SCAN": 1.42, "HSE06": 1.58, "DD-PBE0": 1.64, "HISS": 1.84, "HSE06, relaxed": 1.58}, {"member": "In:Ga:Zn = 1:5:0, cooled at 10 K/ps", "note": "8 cells have it, and the standard error is about 0.08.", "r²SCAN": 1.52, "HSE06": 1.57, "DD-PBE0": 1.61, "HISS": 1.67, "HSE06, relaxed": 1.57}, {"member": "In:Ga:Zn = 0:1:0, cooled at 10 K/ps", "note": "8 cells have it, and the standard error is about 0.09.", "r²SCAN": 1.7, "HSE06": 1.73, "DD-PBE0": 1.81, "HISS": 1.96, "HSE06, relaxed": 1.74}], "agreement": {"margin": 0.17, "all methods": {"on_each_member's_sign": {"agree": 7, "disagree": 0}, "on_each_pair's_order": {"agree": 8, "disagree": 0, "too_close_to_tell": 13}}, "HSE06 against r²SCAN": {"on_each_member's_sign": {"agree": 7, "disagree": 0}, "on_each_pair's_order": {"agree": 9, "disagree": 0, "too_close_to_tell": 12}, "mean_difference": 0.0629, "mean_absolute_difference_as_percent_of_the_mean_size": 4.5, "mean_absolute_difference_in_changes_between_members_as_percent_of_their_mean_size": 23.6}, "DD-PBE0 against r²SCAN": {"on_each_member's_sign": {"agree": 7, "disagree": 0}, "on_each_pair's_order": {"agree": 10, "disagree": 0, "too_close_to_tell": 11}, "mean_difference": 0.0971, "mean_absolute_difference_as_percent_of_the_mean_size": 6.9, "mean_absolute_difference_in_changes_between_members_as_percent_of_their_mean_size": 31.5}, "HISS against r²SCAN": {"on_each_member's_sign": {"agree": 7, "disagree": 0}, "on_each_pair's_order": {"agree": 9, "disagree": 0, "too_close_to_tell": 12}, "mean_difference": 0.263, "mean_absolute_difference_as_percent_of_the_mean_size": 18.6, "mean_absolute_difference_in_changes_between_members_as_percent_of_their_mean_size": 50.5}, "HSE06, relaxed against r²SCAN": {"on_each_member's_sign": {"agree": 7, "disagree": 0}, "on_each_pair's_order": {"agree": 9, "disagree": 0, "too_close_to_tell": 12}, "mean_difference": 0.06, "mean_absolute_difference_as_percent_of_the_mean_size": 4.3, "mean_absolute_difference_in_changes_between_members_as_percent_of_their_mean_size": 20.4}}}, {"quantity": "the mean over cells of the formation energy at charge +2 at the top of the lowest way of hops across a cell, with the Fermi level at the conduction edge, in eV", "methods_and_checks": ["Plane-wave PAW DFT, in periodic amorphous cells of about 72 metal atoms that a learned potential quenched and r²SCAN relaxed. r²SCAN found the structures, and the hybrids are single points there. DD-PBE0 has 1/ε∞ of exact exchange, and HISS is a double range-separated hybrid. \"HSE06, relaxed\" is no single point, but has each structure converged again in HSE06. The hybrids ran only at each cell's weightiest sites and saddles, of which there are mostly 10 to 25. The ionised vacancy's lowest site is the lowest of a search with a short anneal, net of any lasting gain that was found in the glass, and without changes that span the cell, which can lie lower. A neutral form counts only if it keeps its electrons, though one that gives them to the conduction band may lie lower. The methods share their cells, so they can agree on a difference that is only the cells' scatter, and the margin is only about one standard error of a difference. A formation energy has the Fermi level at the same method's conduction edge, with the atoms at rest, counts O from ½O₂ and H from ½H₂, and has Kumagai and Oba's correction for a charge's images, as the mean over the cell's converged structures at that charge. The level is the Fermi level at which the lowest forms that were found at the two charges tie, wherever they lie in the cell. It's counted from that edge, so one in the gap is negative. We found no measured barrier or rate that is known to be this defect's, so these values are unchecked. Models of films' anneals and transistors' drift that were built on like calculations have missed their tests against measurements."], "members": [{"member": "In:Ga:Zn = 1:0:0, cooled at 30 K/ps", "note": "7 cells have it, and the standard error is about 0.11. ", "r²SCAN": 2.12, "HSE06": 2.18, "DD-PBE0": 2.74, "HISS": 3.27, "HSE06, relaxed": 2.24}, {"member": "In:Ga:Zn = 3:1:0, cooled at 10 K/ps", "note": "8 cells have it, and the standard error is about 0.08.", "r²SCAN": 2.63, "HSE06": 2.71, "DD-PBE0": 3.37, "HISS": 3.75, "HSE06, relaxed": 2.79}, {"member": "In:Ga:Zn = 2:1:0, cooled at 10 K/ps", "note": "8 cells have it, and the standard error is about 0.11.", "r²SCAN": 2.58, "HSE06": 2.65, "DD-PBE0": 3.34, "HISS": 3.62, "HSE06, relaxed": 2.72}, {"member": "In:Ga:Zn = 1:1:0, cooled at 10 K/ps", "note": "8 cells have it, and the standard error is about 0.09.", "r²SCAN": 3.15, "HSE06": 3.36, "DD-PBE0": 4.2, "HISS": 4.46, "HSE06, relaxed": 3.43}, {"member": "In:Ga:Zn = 1:2:0, cooled at 10 K/ps", "note": "8 cells have it, and the standard error is about 0.09.", "r²SCAN": 3.59, "HSE06": 3.86, "DD-PBE0": 4.81, "HISS": 4.94, "HSE06, relaxed": 3.92}, {"member": "In:Ga:Zn = 1:5:0, cooled at 10 K/ps", "note": "8 cells have it, and the standard error is about 0.07.", "r²SCAN": 4.12, "HSE06": 4.41, "DD-PBE0": 5.46, "HISS": 5.41, "HSE06, relaxed": 4.47}, {"member": "In:Ga:Zn = 0:1:0, cooled at 10 K/ps", "note": "8 cells have it, and the standard error is about 0.11.", "r²SCAN": 4.89, "HSE06": 5.22, "DD-PBE0": 6.39, "HISS": 6.35, "HSE06, relaxed": 5.27}], "agreement": {"margin": 0.16, "all methods": {"on_each_member's_sign": {"agree": 7, "disagree": 0}, "on_each_pair's_order": {"agree": 20, "disagree": 0, "too_close_to_tell": 1}}, "HSE06 against r²SCAN": {"on_each_member's_sign": {"agree": 7, "disagree": 0}, "on_each_pair's_order": {"agree": 20, "disagree": 0, "too_close_to_tell": 1}, "mean_difference": 0.187, "mean_absolute_difference_as_percent_of_the_mean_size": 5.7, "mean_absolute_difference_in_changes_between_members_as_percent_of_their_mean_size": 11.7}, "DD-PBE0 against r²SCAN": {"on_each_member's_sign": {"agree": 7, "disagree": 0}, "on_each_pair's_order": {"agree": 20, "disagree": 0, "too_close_to_tell": 1}, "mean_difference": 1.03, "mean_absolute_difference_as_percent_of_the_mean_size": 31.3, "mean_absolute_difference_in_changes_between_members_as_percent_of_their_mean_size": 34.8}, "HISS against r²SCAN": {"on_each_member's_sign": {"agree": 7, "disagree": 0}, "on_each_pair's_order": {"agree": 20, "disagree": 0, "too_close_to_tell": 1}, "mean_difference": 1.25, "mean_absolute_difference_as_percent_of_the_mean_size": 37.8, "mean_absolute_difference_in_changes_between_members_as_percent_of_their_mean_size": 15.2}, "HSE06, relaxed against r²SCAN": {"on_each_member's_sign": {"agree": 7, "disagree": 0}, "on_each_pair's_order": {"agree": 20, "disagree": 0, "too_close_to_tell": 1}, "mean_difference": 0.251, "mean_absolute_difference_as_percent_of_the_mean_size": 7.6, "mean_absolute_difference_in_changes_between_members_as_percent_of_their_mean_size": 11.1}}}, {"quantity": "the mean over cells of log10 of D, in cm²/s, at 300 °C", "methods_and_checks": ["Plane-wave PAW DFT, in periodic amorphous cells of about 72 metal atoms that a learned potential quenched and r²SCAN relaxed. r²SCAN found the structures, and the hybrids are single points there. DD-PBE0 has 1/ε∞ of exact exchange, and HISS is a double range-separated hybrid. \"HSE06, relaxed\" is no single point, but has each structure converged again in HSE06. The hybrids ran only at each cell's weightiest sites and saddles, of which there are mostly 10 to 25. The ionised vacancy's lowest site is the lowest of a search with a short anneal, net of any lasting gain that was found in the glass, and without changes that span the cell, which can lie lower. A neutral form counts only if it keeps its electrons, though one that gives them to the conduction band may lie lower. The methods share their cells, so they can agree on a difference that is only the cells' scatter, and the margin is only about one standard error of a difference. D is the diffusivity of one defect of charge +2 on a cell's network of hops, and the barrier is that of the lowest way across it. D is the vacancy's, as the net flow of O that it carries, and not a tracer's. D at the edge is for the Fermi level at the conduction edge, if the ionised vacancy freely becomes the cell's lowest neutral one, which is assumed not to move. That one's hops would raise it, and a lower neutral form would lower it. It leaves out the charge +1, and the change in vibrations between those two. We found no measured barrier or rate that is known to be this defect's, so these values are unchecked. Models of films' anneals and transistors' drift that were built on like calculations have missed their tests against measurements."], "members": [{"member": "In:Ga:Zn = 1:0:0, cooled at 30 K/ps", "note": "7 cells have it, and the standard error is about 0.6. ", "r²SCAN": -11.1, "HSE06": -11.6, "DD-PBE0": -11.6, "HISS": -13.0, "HSE06, relaxed": -11.6}, {"member": "In:Ga:Zn = 3:1:0, cooled at 10 K/ps", "note": "8 cells have it, and the standard error is about 0.6.", "r²SCAN": -13.6, "HISS": -14.8}, {"member": "In:Ga:Zn = 2:1:0, cooled at 10 K/ps", "note": "8 cells have it, and the standard error is about 0.6.", "r²SCAN": -12.2, "HSE06": -12.5, "DD-PBE0": -12.7, "HISS": -14.3, "HSE06, relaxed": -12.4}, {"member": "In:Ga:Zn = 1:1:0, cooled at 10 K/ps", "note": "8 cells have it, and the standard error is about 0.7.", "HISS": -15.8}, {"member": "In:Ga:Zn = 1:2:0, cooled at 10 K/ps", "note": "8 cells have it, and the standard error is about 1.1.", "r²SCAN": -13.0, "DD-PBE0": -14.5, "HISS": -16.6}, {"member": "In:Ga:Zn = 1:5:0, cooled at 10 K/ps", "note": "8 cells have it, and the standard error is about 0.7.", "r²SCAN": -14.8, "HSE06": -15.0, "DD-PBE0": -15.1, "HISS": -15.6, "HSE06, relaxed": -15.0}, {"member": "In:Ga:Zn = 0:1:0, cooled at 10 K/ps", "note": "8 cells have it, and the standard error is about 0.6."}]}, {"quantity": "the mean over cells of log10 of D at the edge, in cm²/s, at 300 °C", "methods_and_checks": ["Plane-wave PAW DFT, in periodic amorphous cells of about 72 metal atoms that a learned potential quenched and r²SCAN relaxed. r²SCAN found the structures, and the hybrids are single points there. DD-PBE0 has 1/ε∞ of exact exchange, and HISS is a double range-separated hybrid. \"HSE06, relaxed\" is no single point, but has each structure converged again in HSE06. The hybrids ran only at each cell's weightiest sites and saddles, of which there are mostly 10 to 25. The ionised vacancy's lowest site is the lowest of a search with a short anneal, net of any lasting gain that was found in the glass, and without changes that span the cell, which can lie lower. A neutral form counts only if it keeps its electrons, though one that gives them to the conduction band may lie lower. The methods share their cells, so they can agree on a difference that is only the cells' scatter, and the margin is only about one standard error of a difference. D is the diffusivity of one defect of charge +2 on a cell's network of hops, and the barrier is that of the lowest way across it. D is the vacancy's, as the net flow of O that it carries, and not a tracer's. D at the edge is for the Fermi level at the conduction edge, if the ionised vacancy freely becomes the cell's lowest neutral one, which is assumed not to move. That one's hops would raise it, and a lower neutral form would lower it. It leaves out the charge +1, and the change in vibrations between those two. We found no measured barrier or rate that is known to be this defect's, so these values are unchecked. Models of films' anneals and transistors' drift that were built on like calculations have missed their tests against measurements."], "members": [{"member": "In:Ga:Zn = 1:0:0, cooled at 30 K/ps", "note": "7 cells have it, and the standard error is about 0.6. ", "r²SCAN": -11.1, "HSE06": -11.6, "DD-PBE0": -11.6, "HISS": -13.0, "HSE06, relaxed": -11.6}, {"member": "In:Ga:Zn = 3:1:0, cooled at 10 K/ps", "note": "8 cells have it, and the standard error is about 0.6.", "r²SCAN": -13.6, "HISS": -14.8}, {"member": "In:Ga:Zn = 2:1:0, cooled at 10 K/ps", "note": "8 cells have it, and the standard error is about 0.6.", "r²SCAN": -12.2, "HSE06": -12.5, "DD-PBE0": -12.7, "HISS": -14.3, "HSE06, relaxed": -12.4}, {"member": "In:Ga:Zn = 1:1:0, cooled at 10 K/ps", "note": "8 cells have it, and the standard error is about 0.7."}, {"member": "In:Ga:Zn = 1:2:0, cooled at 10 K/ps", "note": "8 cells have it, and the standard error is about 1.2.", "r²SCAN": -13.0, "HSE06": -14.2, "HSE06, relaxed": -14.2}, {"member": "In:Ga:Zn = 1:5:0, cooled at 10 K/ps", "note": "8 cells have it, and the standard error is about 1.0.", "r²SCAN": -14.9}, {"member": "In:Ga:Zn = 0:1:0, cooled at 10 K/ps", "note": "8 cells have it, and the standard error is about 0.9."}]}]}